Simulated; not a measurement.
{"formula": "La3Ru4Ge4", "space_group": "I-43m", "property": "Bader charges", "method": {"name": "r²SCAN, with Bader's analysis of the density", "program": "our DFT code", "known_error": "In our tests on over 100 crystals, our DFT code's and VASP's mean charges of an element differed by 0.01 e in the median, and by about 0.3 e at most, in perchlorates, where our DFT code's match a calculation with all the electrons."}, "notes": ["A Bader charge is not an oxidation state: in a salt it's usually smaller, and in an alloy it also counts how the atoms share the space.", "Our own script averages the atoms' charges, and gives any maximum of the density on a bond between two like atoms of a non-metal or metalloid to those atoms.", "Electrons between the atoms, as in an electride, count as an atom's unless the density has a maximum there."], "values": {"mean_charges_e": {"La": 1.45, "Ru": -0.67, "Ge": -0.42}, "mean_basin_volumes_Å3": {"La": 22.7, "Ru": 19.3, "Ge": 20.0}}, "structure": {"cell": {"a": 7.665}, "sites": [["La", "6b", 0, 0.5, 0.5], ["Ru", "8c", 0.129, 0.129, 0.129], ["Ge", "8c", 0.3107, 0.3107, 0.3107]], "relaxed_in": "r²SCAN", "starting_structure": "a calculated one from the Alexandria database"}, "ground_state": {"method": "r²SCAN", "program": "our DFT code", "energy_above_hull_meV_per_atom": 47, "magnetic_order": "none"}, "run_times": {"this_property": ["Our DFT code, r²SCAN single point with Bader charges (11 atoms, 8×8×8 k-mesh): 40 s on 4 vCPUs (AMD EPYC)."]}}